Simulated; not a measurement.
{"formula": "Cu2CdGeSe2S2", "space_group": "C2", "property": "core-level shift in X-ray photoemission", "of": {"line": "S 2p", "reference": "2H-TaS₂, in space group 194"}, "method": {"name": "r²SCAN without spin–orbit coupling, with a core electron taken out of one atom in a supercell of 48 atoms, and the valence electrons relaxed (ΔSCF). Our own script subtracts the reference crystal's result", "program": "VASP 6.6.1, with our DFT code and pydefect 0.10.1 for a charged supercell's images", "known_error": "In our tests on 31 lines of mostly covalent crystals with a gap and no oxygen or halogen, it missed the measured shifts by 0.3 eV on average, usually too high, and by about 0.9 in diamond, AlN and ZnS, while in ionic oxides most shifts were about 1 eV too high."}, "notes": ["The hole leaves the supercell charged. The screening part includes a correction of +0.21 eV for its periodic images, with the electrons' permittivity of 9.3 to 10.4 that our DFT code gives in r²SCAN.", "Counted from the valence band's top, as the known error's measurements of such crystals are too, a shift tells as much of that top as of the atom's charge. Counted from the Fermi level, as most spectra are, the line would lie higher by up to that top's real distance from the conduction band. The top is r²SCAN's, whose error differs between kinds of state, so a small shift between two crystals with unlike tops may be the functional's.", "A positive shift is a higher binding energy than the reference's. The initial-state part is from the level's depth in the ground state, and the screening part is positive where the hole is screened less well than in the reference. Satellites, vibrations and surfaces are left out.", "The level's depth is from the crystal's own cell, and the screening part from two runs of the supercell with the same settings, with the hole and without. There the hole's atom is a species of its own, and the others may have softer PAW files.", "The reference was calculated at its measured structure.", "The remaining notes are on the crystal's structure and ground state.", "r²SCAN puts Cu's and Ag's filled d levels too high, so such a compound's gap is typically 0.6 to 1.1 eV too narrow, and can close."], "values": {"binding_energy_from_the_valence_band_top_eV": 162.21, "binding_energy_shift_eV": 1.4, "initial_state_part_eV": 1.05, "screening_part_eV": 0.35, "counted_from": "the valence band's top", "reference_counted_from": "the Fermi level"}, "structure": {"cell": {"a": 12.092, "b": 5.626, "c": 5.64, "beta": 117.02}, "sites": [["Cu", "4c", 0.2505, 0, 0.2798], ["Cd", "2a", 0, 0.4955, 0], ["Ge", "2b", 0, 0.015, 0.5], ["Se", "4c", 0.1381, 0.7775, 0.8663], ["S", "4c", 0.1313, 0.2344, 0.4021]], "relaxed_in": "r²SCAN", "starting_structure": "a calculated one from the Open Quantum Materials Database"}, "ground_state": {"method": "r²SCAN", "program": "our DFT code", "energy_above_hull_meV_per_atom": 12, "magnetic_order": "none"}, "run_times": {"this_property": ["Our DFT code, r²SCAN DFPT permittivity and Born charges with their ground state (8 atoms, 200 k-points, further k-points of its own for the field's response): 77 s on 16 vCPUs (AMD EPYC).", "pydefect, image-charge correction: 2 s on 4 vCPUs (AMD EPYC).", "Its runs, timed or not, include those on its reference."]}}